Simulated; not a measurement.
{"formula": "Y2SnSb", "space_group": "Cmcm", "property": "optical response and colour of a metal", "method": {"name": "r²SCAN+rVV10", "program": "dft", "known_error": "In our tests on 21 metals, its reflectance near 633 nm missed the measured one by 4 percentage points in the median, but by 19 to 28 in copper, TiN and AuAl₂, and in an earlier test by 38 in VN."}, "notes": ["The spectrum is that of independent particles, without local fields or spin–orbit coupling. The free electrons' damping isn't calculated, but taken as 0.1 eV. The transitions between bands are smeared by 0.1 eV, and their lifetimes, which would smooth peaks and dips, are left out.", "A reflectance is a flat surface's at normal incidence, and the colour is that of its mirror reflection in daylight. They and ε are means over polarisations. The film is free-standing and has that mean ε, and the sunlight is AM1.5G. The sphere is far smaller than the wavelength, and a value for a range is a mean over photon energy. The dip is the lowest clear local minimum from 390 to 750 nm, and its place is only rough.", "The lowest plasmon is taken as the first energy at which ε₁ rises through zero with an ε₂ under 2, or under 5 if that zero is sharp. The strongest peak of energy loss can lie far higher. Over 8 eV ε₁ often grazes zero, so the plasmon can be many eV wide, and another zero could have counted. Its energy hasn't been tested against measurement."], "structure": {"cell": {"a": 4.454, "b": 23.763, "c": 4.305}, "sites": [["Y", "4c", 0, 0.0625, 0.25], ["Y", "4c", 0, 0.3164, 0.25], ["Sn", "4c", 0, 0.4536, 0.25], ["Sb", "4c", 0, 0.1879, 0.25]], "relaxed_in": "r²SCAN+rVV10", "starting_structure": "a calculated one from the Alexandria database"}, "values": {"unscreened_plasma_energy_of_free_electrons_eV": 2.63, "least_unscreened_plasma_energy_over_polarisations_eV": 2.03, "polarisation_of_plasmon_and_onset": "along c", "lowest_plasmon_eV": 14.47, "interband_onset_eV": null, "reflectance_percent": {"450 nm": 43, "550 nm": 41, "633 nm": 42, "650 nm": 41}, "permittivity_at_633_nm": {"ε1": 9.7, "ε2": 14}, "dip_in_reflectance": {"wavelength_nm": 720, "reflectance_percent": 39}, "interband_ε2": {"0.5 eV": 17, "0.75 eV": 16, "1 eV": 14, "1.25 eV": 16, "1.5 eV": 15, "2 eV": 14, "3 eV": 14, "5 eV": 8.8}, "colour_CIELAB": {"L*": 71, "a*": 2, "b*": -2, "C*": 3}, "sunlight_absorbed_by_an_opaque_piece_percent": 56, "daylight_through_a_10_nm_film_percent": 31, "width_of_hyperbolic_range_eV": 0.0, "absorption_of_a_small_sphere_in_water_um2_per_um3": {"400 to 700 nm": 12, "700 to 1350 nm": 5.9}, "mean_interband_ε2_from_800_to_2500_nm": 15}, "ground_state": {"method": "r²SCAN+rVV10", "program": "dft", "energy_above_hull_meV_per_atom": 14, "magnetic_order": "none"}, "notes_on_the_results": {"notes": ["The free electrons' plasma energy is 2.63 eV (2.0 along a, 2.2 along b and 3.5 along c). The plasmon is given for light polarised along c, where the crystal conducts best. That polarisation's ε₁ first rises through zero at 0.76 eV, but with an ε₂ of 12 that is too damped to count as a plasmon. The lowest zero that is sharp, or has little loss, is the plasmon at 14.47 eV.", "Up to 8 eV, the mean ε₂ of the transitions between bands has a local peak of 15 at 2.6 eV. For light polarised along c, the ε₂ of the transitions between bands is already over 1 at 0.3 eV, the lowest energy that is looked at, so no onset is given. A clear window, in which it stays under 1 just above the plasmon, is looked for only where the plasmon lies under 5 eV.", "At 633 nm, depending on the polarisation, it reflects 39% along a, 45% along b and 42% along c, a contrast of 6 points.", "The absorption of a small sphere of it in water has no strong, clear peak between 0.5 and 5 eV, but rises to 56 μm² per μm³ by 5 eV. The sphere's plasmon needs ε₁ near −3.5 and a small ε₂.", "From 0.31 eV to 0.76 eV, ε₁ is negative for one polarisation and positive for another, and that is the widest of several such stretches. But to count as hyperbolic it has to be larger in size than ε₂ in both, and no such range is 0.05 eV wide. Within that stretch it comes nearest at 0.45 eV, where ε is −4.3 + 21i along a, 13 + 33i along b and −34 + 18i along c."]}, "run_times": {"this_property": ["r²SCAN+rVV10 single point with independent-particle optics (8 atoms, 288 k-points, 144-point k-mesh for the optics, 135 bands, k·p interpolation between the k-points): 1.7 min on 4 vCPUs (AMD EPYC)."]}}